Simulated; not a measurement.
{"formula": "Bi2MnTiO6", "space_group": "R3", "property": "relaxed structure and formation energy", "method": {"name": "r²SCAN+U (U = 1.7 eV on Mn and 1.4 eV on Ti)", "program": "dft", "known_error": "On oxides and halides with a U in our tests, it missed measured formation enthalpies by 0.03 eV per atom and volumes by 1% on average. Its competing phases and elements may have used any of our builds. Put on one zero, their energies agreed within 0.13 meV per atom in nine of ten, but about one magnetic run in fifty ended in another state."}, "notes": ["A learned potential took the relaxation's first steps, and DFT finished it. No distortion of lower symmetry was looked for, except any that an order of spins or orbitals brings, so the crystal may be unstable against one.", "The values with spin–orbit coupling rest on a further run, with no atom moved and the spins started along c. All the others leave it out. In our tests on four compounds of Pb, formation energies lay 0.12 eV per atom below measured enthalpies on average without the coupling, and 0.03 below with it.", "The hull is built from a list of measured and predicted phases of these elements, in the same method. Most of those were relaxed by a learned potential and then loosely by DFT, which in a few left the potential's cell as it was.", "The energies of the metals with a U, and of O₂, F₂ and Cl₂, each have a shift that is fitted to measured formation enthalpies.", "A label such as Bi1 counts that element's sites, in the structure's order.", "The formation energy is relative to rhombohedral Bi, Mn's fitted energy, Ti's fitted energy and O₂'s fitted energy.", "Our list of phases has no other structure of this formula, so none was compared.", "Its gap is called direct or indirect in the zone of the magnetic cell, which is twice as large as the crystal's primitive cell and folds its bands.", "In our tests on oxides, the gap in r²SCAN with a U missed measured ones by 0.5 eV on average, and was about as often too wide as too narrow.", "With spin–orbit coupling a gap in r²SCAN+U is usually too narrow, so it needn't be nearer the real one than the gap without.", "r²SCAN+U can choose the wrong magnetic order, or give one to a crystal that really has none."], "structure": {"cell": {"a": 5.677, "c": 14.164}, "sites": [["Bi", "3a", 0, 0, 0], ["Bi", "3a", 0, 0, 0.496], ["Mn", "3a", 0, 0, 0.7207], ["Ti", "3a", 0, 0, 0.2161], ["O", "9b", -0.0018, 0.5672, 0.9429], ["O", "9b", 0.0985, 0.3733, 0.7811]], "relaxed_in": "r²SCAN+U (U = 1.7 eV on Mn and 1.4 eV on Ti)", "before_relaxation": {"source": "a calculated one from the Alexandria database", "space_group": "R3", "cell": {"a": 5.713, "c": 14.39}, "sites": [["Bi", "3a", 0, 0, 0], ["Bi", "3a", 0, 0, 0.4948], ["Mn", "3a", 0, 0, 0.7189], ["Ti", "3a", 0, 0, 0.2164], ["O", "9b", 0.0016, 0.5764, 0.943], ["O", "9b", 0.091, 0.3724, 0.7813]]}}, "values": {"formation_energy_eV_per_atom": -2.087, "energy_above_hull_meV_per_atom": 22, "band_gap_eV": 2.39, "gap_is_direct": false, "least_direct_gap_eV": 2.53, "density_g_per_cm3": 7.77, "volume_Å3_per_atom": 13.18, "magnetic_order": "antiferromagnetic", "kind_of_order_is_decided_in_this_method": true, "net_moment_μB_per_formula_unit": 0.0, "formation_energy_with_spin_orbit_eV_per_atom": -1.993, "band_gap_with_spin_orbit_eV": 1.99, "dimensions_of_bonding": 3, "is_polar": true, "nearest_neighbours_Å": {"Ti–O": 1.89, "Mn–O": 2.09, "Bi–O": 2.23}, "neighbours": {"Bi1": "6 O (3 at 2.23 and 3 at 2.58 Å)", "Bi2": "6 O (3 at 2.32 and 3 at 2.44 Å)", "Mn": "6 O (3 at 2.09 and 3 at 2.30 Å) [MnO₆ octahedron, uneven bonds, angles 78 to 104°]", "Ti": "6 O (3 at 1.89 and 3 at 2.10 Å) [TiO₆ octahedron, uneven bonds, angles 78 to 101°]", "O1": "1 Ti at 1.89 Å, 1 Mn at 2.30 Å and 2 Bi at 2.32 and 2.58 Å", "O2": "1 Mn at 2.09 Å, 1 Ti at 2.10 Å and 2 Bi at 2.23 and 2.44 Å"}, "shortest_distances_of_other_pairs_Å": {"Bi–Ti": 3.06, "Bi–Mn": 3.18}, "lowest_mixture_of_other_formulas": [{"formula": "Bi12TiO20", "space_group": "I23", "share_of_atoms": 0.54, "formation_energy_eV_per_atom": -1.561, "structure_is_from": "the Materials Project"}, {"formula": "MnTiO3", "space_group": "R-3", "share_of_atoms": 0.418, "formation_energy_eV_per_atom": -2.84, "structure_is_from": "the Materials Project"}, {"formula": "Mn3O4", "space_group": "I4_1/amd", "share_of_atoms": 0.038, "formation_energy_eV_per_atom": -2.061}, {"formula": "Bi", "share_of_atoms": 0.004}], "energy_above_that_mixture_meV_per_atom": 22}, "notes_on_the_results": {"notes": ["Through its 6 O, Bi1 shares a face with 1 Ti, edges with 3 Mn, and corners with 6 Bi (Bi–O–Bi 112 to 118°) and 3 Ti. Through its 6 O, Bi2 shares a face with 1 Mn, edges with 3 Ti, and corners with 6 Bi (Bi–O–Bi 112 to 118°) and 3 Mn. Through its 6 O, Mn shares a face with 1 Bi, edges with 3 Bi, and corners with 3 Bi and 6 Ti. Through its 6 O, Ti shares a face with 1 Bi, edges with 3 Bi, and corners with 3 Bi and 6 Mn.", "Occupations of the d shells' natural orbitals, out of 1 for each spin, with U = 1.7 eV on Mn and 1.4 eV on Ti: Mn, majority 1.00 × 2, 0.99, 0.98 × 2 and minority 0.09 × 2, 0.03 × 3; Ti, 0.29, 0.28, 0.18, 0.17 × 2 in both spins."]}, "run_times": {"relaxation_and_ground_state": ["The learned potential PET-OMat, first guess at the structure, which DFT may not use (10 atoms): 17 s on 4 vCPUs (AMD EPYC).", "r²SCAN+U single point, 3 runs (spin-polarised): from 9 s (10 atoms, 4×4×4 k-mesh, light settings) to 12 s (20 atoms, 32 k-points, light settings) on 4 vCPUs (AMD EPYC), summing to 32 s.", "r²SCAN+U single point, 5 runs (spin-polarised): from 8 s (20 atoms, 32 k-points, light settings) to 34 s (20 atoms, 200 k-points) on 16 vCPUs (AMD EPYC), summing to 78 s.", "r²SCAN+U relaxation (10 atoms, 4×4×4 k-mesh, spin-polarised, 8 steps): 24 s on 4 vCPUs (AMD EPYC).", "r²SCAN+U single point with band energies, 4 runs (20 atoms, spin-polarised): from 12 s (24 k-points, bands at 14 k-points) to 72 s (200 k-points, bands at 145 k-points) on 16 vCPUs (AMD EPYC), summing to 2.8 min.", "r²SCAN+U+SOC single point with band energies, 2 runs (20 atoms, 24 k-points): 25 s (bands at 14 k-points) and 79 s (with a search for the band edges over many further k-points) on 16 vCPUs.", "Together these used 99 vCPU-minutes."]}}